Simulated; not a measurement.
{"formula": "Ca4ScTa3N8", "space_group": "R-3m", "property": "electric field gradients and quadrupole couplings", "method": {"name": "r²SCAN", "program": "dft", "known_error": "In our tests on 74 crystals, 83 quadrupole couplings of various elements lay typically 10% from the measured ones, and within 25% four times in five, though small ones can be far off."}, "notes": ["The gradients are for atoms at rest. Vzz is the tensor's principal value of largest size. A coupling is the size of eQVzz/h, for the isotope's tabulated quadrupole moment Q (Stone, IAEA, INDC(NDS)-0833, 2021). A site's number counts its element's sites in the structure's order.", "Spin–orbit coupling is left out, which can move the gradients at and beside Ta. In our tests it moved some heavy elements' by next to nothing, and Bi's in Bi₂Se₃ by over half."], "caution": "Some of these results are doubtful; see the notes after them.", "values": {"sites": {"Ca1": {"Vzz_1e21_V_per_m2": -3.17, "asymmetry": 0.0, "isotope": "43Ca", "quadrupole_coupling_size_MHz": 3.13, "highest_NQR_line_MHz": 0.67}, "Ca2": {"Vzz_1e21_V_per_m2": -2.71, "asymmetry": 0.03, "isotope": "43Ca", "quadrupole_coupling_size_MHz": 2.67, "highest_NQR_line_MHz": 0.572}, "Sc": {"Vzz_1e21_V_per_m2": 0.81, "asymmetry": 0.0, "Vzz_axis": "along c", "isotope": "45Sc", "quadrupole_coupling_size_MHz": 4.3, "highest_NQR_line_MHz": 0.921}, "Ta": {"Vzz_1e21_V_per_m2": 8.97, "asymmetry": 0.17, "isotope": "181Ta", "quadrupole_coupling_size_MHz": 687, "highest_NQR_line_MHz": 147}, "N1": {"Vzz_1e21_V_per_m2": -0.57, "asymmetry": 0.0, "isotope": "14N", "quadrupole_coupling_size_MHz": 0.284, "highest_NQR_line_MHz": 0.213}, "N2": {"Vzz_1e21_V_per_m2": -0.48, "asymmetry": 0.95, "isotope": "14N", "quadrupole_coupling_size_MHz": 0.238, "highest_NQR_line_MHz": 0.235}}}, "structure": {"cell": {"a": 6.384, "c": 16.579}, "sites": [["Ca", "3a", 0, 0, 0], ["Ca", "9e", 0.5, 0, 0], ["Sc", "3b", 0, 0, 0.5], ["Ta", "9d", 0.5, 0, 0.5], ["N", "6c", 0, 0, 0.2375], ["N", "18h", 0.161, 0.839, 0.0967]], "relaxed_in": "r²SCAN", "starting_structure": "a calculated one from the Alexandria database"}, "ground_state": {"method": "r²SCAN", "program": "dft", "energy_above_hull_meV_per_atom": 19, "magnetic_order": "none"}, "notes_on_the_results": {"notes": ["At Ca1, Ca2, Ta, N1 and N2, a coarser mesh of k-points may change the gradient by up to a quarter, or by 0.04 × 10²¹ V/m² where it is small.", "Where the asymmetry is near 1, Vzz's sign and axis say little.", "The remaining notes are on the crystal's structure and ground state.", "The ground state's Fermi level lies about 1.3 eV above a gap of about 0.5 eV, with 2 electrons between them for every 16 atoms."]}, "run_times": {"this_property": ["r²SCAN single point with electric field gradients (16 atoms, 1,024 k-points): 10 s on 16 vCPUs (AMD EPYC).", "r²SCAN single point with electric field gradients (16 atoms, 448 k-points): 21 s on 4 vCPUs (AMD EPYC).", "Together these used 4.1 vCPU-minutes."]}}